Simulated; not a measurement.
{"formula": "C7H10NO5P", "space_group": "P-1", "property": "relaxed structure and formation energy", "method": {"name": "r²SCAN+rVV10", "program": "dft", "known_error": "On molecular and organic crystals with hydrogen in our tests, none with a Hubbard U, it put 14 formation energies 0.1 eV per atom below their measured enthalpies, and made volumes 5% too small, on average. Its competing phases and elements may have used any of our builds. Put on one zero, their energies agreed within 0.13 meV per atom in nine of ten, but about one magnetic run in fifty ended in another state."}, "notes": ["The hull is built from a list of measured and predicted phases of these elements, in the same method. Most of those were relaxed by a learned potential and then loosely by DFT, which in a few left the potential's cell as it was.", "The formation energy leaves out zero-point energy, which matters with so much hydrogen, and in our tests those of compounds rich in N–H bonds lay 0.06 to 0.19 eV per atom below their measured enthalpies.", "The cohesive energy is relative to free atoms, and not to free molecules.", "An organic compound can lie far above the hull and still keep, since its bonds change only over high barriers.", "The groups are judged by their atoms' distances, and leave out bonds to metals.", "A label such as C1 counts that element's sites, in the structure's order.", "The formation energy is relative to graphite, H₂ molecules, black P (measured enthalpies usually start from red P or else from white P, which lies higher), O₂ molecules and N₂ molecules.", "Our list of phases has no other structure of this formula, so none was compared.", "In a crystal of molecules, the gap in r²SCAN+rVV10 was typically 35 to 45% narrower than by G₀W₀ in our tests."], "values": {"formation_energy_eV_per_atom": -0.645, "energy_above_hull_meV_per_atom": 163, "cohesive_energy_eV_per_atom": 4.81, "band_gap_eV": 3.73, "gap_is_direct": false, "least_direct_gap_eV": 3.89, "density_g_per_cm3": 1.73, "volume_Å3_per_atom": 8.78, "magnetic_order": "none", "covalent_groups_of_non_metals_per_formula_unit": {"C7H8NO2": 1, "H2PO3": 1}, "dimensions_of_bonding": 0, "is_polar": false, "nearest_neighbours_Å": {"H–O": 1.01, "H–N": 1.04, "C–H": 1.08, "C–O": 1.22, "C–C": 1.39, "H–P": 1.4, "P–O": 1.51}, "neighbours": {"C1, C2, C4 and C5": "1 H at 1.08 Å and 2 C at 1.39 Å (C–C–C 120 to 121°)", "C3": "2 C at 1.39 and 1.40 Å and 1 N at 1.45 Å", "C6": "3 C (1 at 1.39, 1 at 1.40 and 1 at 1.48 Å)", "C7": "2 O at 1.22 and 1.32 Å (123° apart) and 1 C at 1.48 Å", "H1, H6 and H8": "1 N at 1.04 to 1.05 Å, facing 1 O at 1.77 to 1.86 Å (N–H···O 170 to 177°)", "H2, H5, H7 and H10": "1 C at 1.08 Å", "H3 and H9": "1 O at 1.01 Å, facing 1 O at 1.58 to 1.60 Å (O–H···O 175 to 176°)", "H4": "1 P at 1.40 Å", "P": "1 H at 1.40 Å and 3 O (1 at 1.51, 1 at 1.52 and 1 at 1.57 Å)", "O1 and O3": "1 P at 1.51 to 1.52 Å", "O2": "1 H at 1.01 Å and 1 C at 1.32 Å", "O4": "1 C at 1.22 Å", "O5": "1 H at 1.01 Å and 1 P at 1.57 Å", "N": "3 H (2 at 1.04 and 1 at 1.05 Å) and 1 C at 1.45 Å"}, "lowest_mixture_of_other_formulas": [{"formula": "NH4H2PO4", "space_group": "Fdd2", "share_of_atoms": 0.5, "formation_energy_eV_per_atom": -1.296, "structure_is_from": "the Materials Project"}, {"formula": "C", "share_of_atoms": 0.271}, {"formula": "H2O", "space_group": "R-3", "share_of_atoms": 0.125, "formation_energy_eV_per_atom": -1.067, "structure_is_from": "the Materials Project"}, {"formula": "CH4", "space_group": "I-43m", "share_of_atoms": 0.104, "formation_energy_eV_per_atom": -0.258, "structure_is_from": "the Materials Project"}], "energy_above_that_mixture_meV_per_atom": 163}, "measured": ["Measured at 100 K: a = 4.876 Å, b = 9.460 Å, c = 10.080 Å, α = 78.93°, β = 76.06° and γ = 86.81° (Benali-Cherif et al., Acta Crystallographica E, 2009; COD 2221258). The relaxed volume is 4.9% smaller. In the measured cell, the relaxed fractional coordinates put the farthest atom 0.33 Å from its measured place.", "Measured: volume 9.23 Å³/atom (100 K, diffraction)."], "structure": {"cell": {"a": 4.771, "b": 9.423, "c": 9.856, "alpha": 77.64, "beta": 76.79, "gamma": 88.65}, "sites": [["C", "2i", -0.0202, 0.1857, 0.0469], ["C", "2i", 0.1088, 0.5966, 0.1146], ["C", "2i", 0.1323, 0.3792, 0.7849], ["C", "2i", 0.1841, 0.6928, 0.983], ["C", "2i", 0.2217, 0.1627, 0.9463], ["C", "2i", 0.3044, 0.2591, 0.8146], ["C", "2i", 0.4244, 0.7615, 0.2875], ["H", "2i", 0.0248, 0.5494, 0.636], ["H", "2i", 0.0814, 0.8905, 0.8517], ["H", "2i", 0.1149, 0.8865, 0.3282], ["H", "2i", 0.1867, 0.1487, 0.3192], ["H", "2i", 0.238, 0.5031, 0.1415], ["H", "2i", 0.23, 0.427, 0.5634], ["H", "2i", 0.3719, 0.6738, 0.904], ["H", "2i", 0.3828, 0.543, 0.6324], ["H", "2i", 0.299, 0.9425, 0.6027], ["H", "2i", 0.3512, 0.069, 0.9696], ["P", "2i", 0.3155, 0.1934, 0.4176], ["O", "2i", 0.1899, 0.1032, 0.5656], ["O", "2i", 0.3016, 0.8874, 0.2542], ["O", "2i", 0.2913, 0.3566, 0.3973], ["O", "2i", 0.3184, 0.6672, 0.3915], ["O", "2i", 0.3552, 0.8382, 0.6302], ["N", "2i", 0.1956, 0.4805, 0.6476]], "relaxed_in": "r²SCAN+rVV10", "before_relaxation": {"source": "a measured one from the Crystallography Open Database", "space_group": "P-1", "cell": {"a": 4.876, "b": 9.46, "c": 10.08, "alpha": 78.93, "beta": 76.06, "gamma": 86.81}, "sites": [["C", "2i", 0.0051, 0.1927, 0.0336], ["C", "2i", 0.1013, 0.5943, 0.121], ["C", "2i", 0.1396, 0.3817, 0.7795], ["C", "2i", 0.1678, 0.6886, 0.9931], ["C", "2i", 0.2466, 0.1697, 0.9336], ["C", "2i", 0.3201, 0.2639, 0.806], ["C", "2i", 0.4098, 0.7574, 0.296], ["H", "2i", 0.0423, 0.54, 0.6407], ["H", "2i", 0.0416, 0.8724, 0.8801], ["H", "2i", 0.1235, 0.8837, 0.3217], ["H", "2i", 0.1604, 0.1553, 0.3371], ["H", "2i", 0.2206, 0.5138, 0.1399], ["H", "2i", 0.2309, 0.4308, 0.5754], ["H", "2i", 0.3312, 0.6716, 0.9245], ["H", "2i", 0.3484, 0.5361, 0.6386], ["H", "2i", 0.3489, 0.9363, 0.6122], ["H", "2i", 0.3639, 0.0883, 0.9525], ["P", "2i", 0.3096, 0.1941, 0.414], ["O", "2i", 0.2094, 0.1107, 0.5608], ["O", "2i", 0.2781, 0.8809, 0.2633], ["O", "2i", 0.2994, 0.3565, 0.3954], ["O", "2i", 0.3156, 0.6666, 0.398], ["O", "2i", 0.3788, 0.8512, 0.6492], ["N", "2i", 0.1956, 0.4816, 0.6459]]}}, "notes_on_the_results": {"notes": ["DFT reaches this structure both by itself and after a learned potential has taken the relaxation's first steps. No distortion of lower symmetry was looked for, except any that an order of spins or orbitals brings, so the crystal may be unstable against one.", "The strongest bonds, judged by their lengths, form separate C₇H₈O₂N and H₂PO₃ groups, and the shortest contact between those is H–O at 1.58 Å. That joins two of one kind of part, and not parts of different kinds. Between atoms other than H it is O–O at 2.59 Å.", "No moments survive from a start with parallel spins.", "The band gap is indirect, from the zone-boundary point k = (0.5, 0, 0.5) to the zone-boundary point k = (0, 0.5, 0.5). The least direct gap lies at the zone-boundary point k = (0, 0.5, 0.5). Here k is in the reciprocal axes of the conventional cell."]}, "run_times": {"relaxation_and_ground_state": ["The learned potential PET-MAD, first guess at the structure, which DFT may not use (48 atoms): 34 s on 4 vCPUs (AMD EPYC).", "r²SCAN+rVV10 single point, 2 runs (48 atoms, 24 k-points, spin-polarised): 13 s each on 16 vCPUs (AMD EPYC).", "r²SCAN+rVV10 relaxation, 4 runs (48 atoms): from 17 s (16 k-points, 3 steps) to 29 s (24 k-points, 14 steps) on 16 vCPUs (AMD EPYC), summing to 86 s.", "r²SCAN+rVV10 single point with band energies, 2 runs (48 atoms, 24 k-points): 11 s (bands at 37 k-points) and 20 s (bands at 102 k-points) on 16 vCPUs (AMD EPYC).", "Together these used 40 vCPU-minutes."]}}